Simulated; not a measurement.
{"formula": "PuCuSbH", "space_group": "P3m1", "property": "refractive index and optical absorption", "method": {"name": "r²SCAN by independent particles, moved to HSE06's gap, without excitons, local fields, phonons or spin–orbit coupling", "program": "dft", "known_error": "In our test on PbTe, whose gap spin–orbit coupling nearly closes, this method falsely made it a solar cell of 28% efficiency."}, "notes": ["Spin–orbit coupling, which is left out, splits a partly filled f shell, and may change the gap and this spectrum markedly.", "The onsets share the error of HSE06's gap. We have no test on such magnets, and in our tests on four magnetic dioxides of actinides HSE06 missed the measured gap by 0.3 eV on average.", "The remaining notes are on the crystal's structure and ground state.", "A partly filled 5f shell has several states in r²SCAN, and a calculation can end in one that is up to 0.1 eV per atom above the lowest, with another gap and another ranking of the magnetic orders. In our tests, r²SCAN's volumes for metals with moments on plutonium ran from 6% too small to 10% too large.", "The ground state's moments on plutonium are the spins alone, without the orbital moments that spin–orbit coupling brings. The real moments on plutonium, and their order, may be quite different, and in many such metals they vanish.", "r²SCAN puts the filled 5f levels of plutonium too high and the empty ones too low, so the real gap may be much wider than r²SCAN's.", "r²SCAN can choose the wrong magnetic order, or give one to a crystal that really has none."], "caution": "Some of these results are doubtful; see the notes after them.", "structure": {"cell": {"a": 4.307, "c": 4.427}, "sites": [["Pu", "1a", 0, 0, 0], ["Cu", "1b", "1/3", "2/3", 0.4085], ["Sb", "1c", "2/3", "1/3", 0.537], ["H", "1b", "1/3", "2/3", 0.0411]], "relaxed_in": "r²SCAN", "starting_structure": "a calculated one from the Alexandria database"}, "values": {"refractive_index_at_long_wavelengths": 4.42, "electronic_permittivity": 19.6, "refractive_index_at_589_nm": 3.86, "refractive_index_at_589_nm_by_polarisation": {"across c": 4.05, "along c": 3.5}, "birefringence_at_long_wavelengths": 0.483, "birefringence_at_589_nm": 0.629, "abbe_number": null, "onset_of_direct_absorption_at_1_per_μm_eV": 1.02, "onset_above_band_gap_eV": 0.51, "onset_of_direct_absorption_at_10_per_μm_eV": 1.08, "direct_absorption_at_589_nm_per_μm": 34, "efficiency_of_an_ideal_solar_cell_0.5_μm_thick_by_direct_absorption_percent": 10.4}, "ground_state": {"method": "r²SCAN", "program": "dft", "energy_above_hull_meV_per_atom": 0, "magnetic_order": "antiferromagnetic"}, "notes_on_the_results": {"notes": ["Spin–orbit coupling takes much of r²SCAN's gap, so this spectrum, which lacks it, may be far from the real one.", "Every transition is moved up by 0.79 eV, which makes the least direct gap 0.96 eV, as in HSE06. The band gap in HSE06 is 0.50 eV, and without phonons nothing is absorbed between the two.", "The transition across r²SCAN's least direct gap is forbidden or nearly so: its Kane energy 2|p|²/m is under 0.01 eV. The first transition at that point whose mean Kane energy is 1 eV or more lies 1.86 eV higher.", "The polarisations' onsets lie close together: their spread, from where one reaches 1 per μm to where all do, is 0.05 eV.", "Up to 8 eV, the mean ε₂, smoothed by 0.1 eV, has peaks of 20 at 1.3 eV and 17 at 3.0 eV.", "Light of 589 nm lies above the direct gap, so the index there is the real part of a complex one, which we haven't tested and which can change fast with the wavelength. The mean index doesn't rise from 656 nm to 486, where it is 4.03 and 3.87, so it has no Abbe number.", "Sunlight (AM1.5G) offers 66.6 mA/cm² above the band gap of 0.50 eV, of which a film 500 nm thick on a mirror, with no reflection at its front, absorbs 47.6 by direct transitions. With only the radiative loss of a perfect absorber with that gap, a film's efficiency would be 10.4%. With so indirect a gap a real film also absorbs with a phonon's help, as silicon does, and could be far more efficient. That is as uncertain as the absorption near the edge.", "The shift exceeds the gap that it corrects, so the strength of the absorption near the edge is uncertain. Where that absorption is strong, the index is uncertain too, even at long wavelengths. In a magnet one shift for all transitions is crude, and those within an ion's own shell, which colour many such crystals, are missing. Its magnetic order, with its orbitals, has less symmetry than the given structure, and so adds to any difference between polarisations. Domains, or warmth, would average that part out. With Pu, spin–orbit coupling could lower the edge by anything from almost nothing to about 1.2 eV, and no value from this spectrum is corrected for that. If p, d or f levels of Pu and Sb form a band edge, spin–orbit coupling mixes them, which can brighten a weak or forbidden transition, though not one that parity forbids. r²SCAN misplaces the f levels of Pu, so the transitions from or to them are unreliable.", "The order of its spins splits polarisations that the given structure makes alike, so the spread of the onsets is unsure, and the birefringence may owe something to that order.", "The remaining notes are on the crystal's structure and ground state.", "In its magnetic order, a distortion strains the crystal by up to 0.3% and shifts atoms by up to 0.01 Å, which is averaged out in the structure that is given."]}, "run_times": {"this_property": ["HSE06 single point with band energies, 3 runs (16 atoms, 45 k-points, spin-polarised): from 17 min (bands at 11 k-points) to 30 min (bands at 7 k-points) on 16 vCPUs, summing to 66 min.", "PBEsol+U single point, 2 runs (16 atoms, 8 k-points, spin-polarised): 11 s to 1.8 min each on 4 vCPUs (AMD EPYC).", "PBEsol+U search for the lowest filling of the orbitals (16 atoms, 8 k-points, spin-polarised, light settings): 2.1 min on 4 vCPUs (AMD EPYC).", "r²SCAN single point with independent-particle optics, 2 runs (16 atoms, 960 k-points, spin-polarised): 10 min (1 k-point for the optics, 68 empty bands) and 4.4 h (105 empty bands, k·p interpolation between the k-points) on 16 vCPUs.", "Together these used 91 vCPU-hours."]}}